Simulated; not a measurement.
{"formula": "Ca2PdO4", "space_group": "Pbam", "property": "large polarons", "method": {"name": "r²SCAN, by Fröhlich's model and Feynman's solution of it, from the band masses, the Born charges and the vibrations at Γ", "program": "dft", "known_error": "In our tests on six simple semiconductors and halides, the electrons' coupling lay within 20% of the value that follows from measurements in five (listed by Devreese, arXiv:cond-mat/0004497) and was half of it in CuCl (whose measured phonon we took from memory), and holes, edges of d or f bands and compounds of Pb, Bi or Po weren't tested."}, "notes": ["Masses are in electron masses, at the polar phonons' energy from each band edge, and α is the Fröhlich coupling. The model leaves out short-range forces, which can trap a carrier whatever its α.", "Here k is in the reciprocal vectors of the cell that is given."], "caution": "Some of these results are doubtful; see the notes after them.", "values": {"electron_frohlich_coupling": 1.82, "electron_polaron_binding_meV": 111, "electron_polaron_mass_m_e": 1.9, "hole_frohlich_coupling": 2.07, "hole_polaron_binding_meV": 127, "hole_polaron_mass_m_e": 2.8, "mean_longitudinal_polar_phonon_meV": 59}, "structure": {"cell": {"a": 5.756, "b": 9.422, "c": 3.204}, "sites": [["Ca", "4g", 0.0825, 0.3151, 0], ["Pd", "2b", 0, 0, 0.5], ["O", "4g", 0.213, 0.0488, 0], ["O", "4h", 0.1334, 0.8029, 0.5]], "relaxed_in": "r²SCAN", "starting_structure": "a calculated one from the Open Quantum Materials Database"}, "ground_state": {"method": "r²SCAN", "program": "dft", "energy_above_hull_meV_per_atom": 0, "magnetic_order": "none"}, "notes_on_the_results": {"notes": ["ε∞ is 5.64 and ε₀ is 12.3, and 1/ε∞ − 1/ε₀, as a mean over directions, is 0.0981. The longitudinal polar modes that screen most lie between 29 and 77 meV.", "Electrons, at a point near k = (0.47, 0, 0.32): the conductivity mass is 1.3, and α uses ⟨√m⟩² = 1.4, over 2 bands. Summed over the polar modes, α is 1.82, and with a mean phonon of 59 meV the length √(ħ/2mω) is 6.8 Å. The polaron is bound by 111 meV, and its mass is 1.9. The bands' mixing, which is left out, would make the polaron heavier. By direction and band, the masses run from about 0.82 to 3.0 or more, so one mass stands for them only roughly.", "Holes, at Γ: the conductivity mass is 1.9, and α uses ⟨√m⟩² = 1.9. Summed over the polar modes, α is 2.07, and with a mean phonon of 59 meV the length √(ħ/2mω) is 5.8 Å. That is only a few atomic spacings, so the model's values are rough, and the carrier may well trap itself and hop. The polaron is bound by 127 meV, and its mass is 2.8. Another valley at the zone-boundary point k = (0, 0, 0.5), 0.08 eV further from the gap, is left out.", "With so narrow a calculated gap, ε∞ and a light band's mass can be far off, and the polarons' values with them.", "The remaining notes are on the crystal's structure and ground state.", "In our tests on compounds of Rh, Ir, Pd, Pt or Au with oxygen or a halogen, so narrow a gap in r²SCAN was typically 45 to 65% narrower than HSE06's, which may itself be too wide."]}, "run_times": {"this_property": ["r²SCAN DFPT Γ-point phonons, permittivity and Born charges with their ground state (14 atoms, 120 k-points, further k-points of its own for the field's response): 54 s on 16 vCPUs (AMD EPYC).", "r²SCAN single point with band energies (14 atoms, 60 k-points, bands at 197 k-points): 12 s on 16 vCPUs (Intel Xeon).", "r²SCAN single point with band energies, 5 runs (14 atoms, 60 k-points): from 9 s (bands at 1 k-point) to 20 s (bands at 56 k-points) on 4 vCPUs (AMD EPYC), summing to 57 s.", "Together these used 21 vCPU-minutes."]}}